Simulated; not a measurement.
{"material": "amorphous SiO₂/largely crystalline HfO₂ with an oxide layer of 75% Ti and 25% Mo", "family": "dipole layers between amorphous silica and largely crystalline hafnia", "design": {"dopant": "Ti", "codopant": "Mo", "share": 25}, "added_cations_1e14_per_cm2": {"Mo": 1.81, "Ti": 5.44}, "method": "Learned potentials made this structure. NEP89 quenched the two films, and PET-MAD relaxed them, and then, with every mass set to 25 u, melted the middle of the stack at 5000 K, held it at 3200 K for 4.5 ps, cooled it to 1400 K in 9 ps and then to 100 K, and relaxed it. r²SCAN at 500 eV (PAW, Γ point, dipole correction) then relaxed it for up to 12 steps, towards 0.12 eV/Å. Atoms tagged 0 stayed where the potentials put them, and those tagged 2 moved as one body. The undoped stacks' and crystalline oxides' values were calculated beforehand in the DFT code, with the same PAW files. A threshold shift is the vacuum step of a blank, which is the same stack with a layer of HfO₂, less this stack's.", "check_against_measurements": "This method missed its check: for six elements, differences between mean shifts were 0.32 V off, where 0.25 was allowed and predicting no change gives 0.44. That supports a large change's direction, and not its size. The other quantities are unchecked. No measured shift was compared for Mo. Measured with Ti alone, in other stacks: about +0.25 V for 1 nm of its oxide (Maeng et al., Applied Physics Letters 96, 082905, 2010).", "limits": "There is no silicon channel, gate metal or fixed charge, and the layer was put at the interface by hand. The potentials have no explicit long-range electrostatics. PET-MAD's energies favour large dipoles more than r²SCAN's do, so it probably exaggerates differences between layers. The slab's free faces can set its gap. The melt's height is fixed by an assumed volume for each oxide, which the added thickness mostly repeats.", "note": "This is one small glass. Its step scatters from glass to glass by 0.6 to 1.2 V, depending on the layer, so only the mean of many is a prediction. A state's shares are as the DFT code divides it among the atoms, and another division would give other shares.", "zero_of_the_shifts": "The blank only adds HfO₂ to HfO₂, which should shift nothing, yet its vacuum step lies 0.26 ± 0.05 V from that of the stack with no layer, for an unknown cause. So the zero of these shifts is unsure by about that much, and those from the blank were mostly more negative than the measured ones. This layer's mean shift is negative from the blank and positive from the stack with no layer, so the calculation doesn't show which way it moves a threshold.", "threshold_shift_of_all_cells_V": {"mean": -0.128, "standard_error": 0.061, "cells": 125, "mean_from_the_stack_with_no_layer": 0.131}, "r2SCAN": {"vacuum_step_hafnia_less_silica_eV": -0.822, "slab_gap_eV": 2.337, "highest_filled_state_shares": {"O": 0.93, "Si": 0.0, "Hf": 0.07, "Ti": 0.0, "Mo": 0.0}, "lowest_empty_state_shares": {"O": 0.36, "Si": 0.0, "Hf": 0.05, "Ti": 0.16, "Mo": 0.44}, "threshold_shift_V": 0.368, "largest_force_left_eV_per_angstrom": 0.106, "dopants": {"Mo": {"effective_coordination_number": 3.98, "oxygen_bond_angstrom": 1.796, "share_of_its_oxygens_on_Si": 0.11, "share_of_its_oxygens_on_Hf": 0.67}, "Ti": {"effective_coordination_number": 4.13, "oxygen_bond_angstrom": 1.846, "share_of_its_oxygens_on_Si": 0.27, "share_of_its_oxygens_on_Hf": 0.59}}, "Si_O_Si_bridges": 43, "oxygens_on_one_Si": 10, "O_O_bonds": 0}, "structure_from_the_learned_potentials": {"cell_angstrom": [10.5, 10.5, 30.0], "elements": "O O Si Si Si O O O Si O O Si O O Si O Si O Si Si O O O O O Si O Si O O O O Si O Si Si O O Si O O O O Si O O O O O O Si O O Si O O O O O O Si O Si O Si Si O O O Si Si O O O O O O O Hf O O Hf O Hf O Hf Hf O Hf O Hf Hf O O Hf O O O Hf O O O O O O Hf O O Hf O O Hf O O Hf O Hf O Hf O Hf Hf Hf O Hf O Hf O O O Hf O O O O O O O O O Hf O O Hf O O O O Ti O Ti O O Ti O O O O O O O O Mo O O Ti Ti Mo Ti O", "tags": "11100011100110011011101000011110000000100010011110101111001111101011100022111121112122111221121122212221122111211111211112212211121212112211111211111111111111111111111111", "positions_angstrom": [[4.959, 10.025, 11.199], [8.641, 0.37, 13.508], [0.754, 6.814, 11.17], [5.177, 0.056, 7.09], [10.236, 8.836, 7.476], [8.065, 0.122, 8.789], [6.425, 3.383, 15.48], [2.092, 10.455, 10.597], [8.446, 10.211, 15.013], [1.141, 4.42, 7.869], [4.697, 5.555, 5.909], [1.508, 2.528, 12.242], [8.234, 5.366, 14.419], [2.021, 5.082, 5.504], [1.091, 3.98, 6.303], [0.843, 8.391, 11.135], [4.506, 9.427, 12.632], [6.965, 6.523, 7.052], [9.001, 9.904, 9.918], [4.869, 5.005, 9.702], [1.112, 6.239, 9.702], [5.476, 10.496, 8.653], [8.03, 6.692, 9.445], [4.266, 1.364, 6.691], [8.49, 2.088, 7.06], [3.159, 6.142, 6.035], [2.283, 10.496, 5.719], [5.267, 0.654, 10.105], [2.095, 3.877, 12.869], [1.614, 2.481, 10.608], [5.066, 6.505, 10.359], [9.384, 10.019, 6.68], [2.674, 8.983, 6.233], [4.204, 9.258, 6.81], [2.622, 1.268, 6.703], [8.585, 3.684, 6.716], [8.774, 4.814, 7.897], [2.877, 6.382, 7.622], [2.437, 1.311, 9.83], [6.706, 0.15, 6.483], [2.934, 7.616, 5.351], [1.292, 8.655, 7.064], [9.481, 0.543, 10.951], [8.154, 0.487, 7.211], [1.854, 2.555, 6.124], [8.299, 8.765, 10.86], [3.264, 4.748, 9.57], [5.295, 8.031, 12.734], [6.484, 1.563, 10.703], [9.471, 7.399, 7.283], [6.2, 2.854, 11.641], [7.084, 4.106, 6.125], [7.184, 6.532, 11.92], [9.86, 0.692, 12.524], [0.575, 10.188, 12.881], [2.942, 9.031, 12.631], [10.009, 3.853, 5.87], [5.543, 4.683, 8.273], [4.723, 10.485, 13.852], [9.705, 6.468, 11.487], [8.327, 7.136, 10.957], [4.108, 4.527, 17.304], [1.648, 9.557, 11.855], [2.164, 1.002, 8.263], [5.574, 6.666, 11.92], [2.068, 5.464, 8.685], [10.48, 2.203, 12.666], [4.006, 1.673, 9.987], [2.637, 6.862, 17.86], [8.352, 6.4, 7.915], [6.032, 5.204, 6.799], [10.206, 9.215, 9.056], [9.342, 3.326, 23.004], [1.836, 10.187, 22.386], [8.391, 5.167, 17.359], [6.079, 6.13, 15.821], [9.924, 0.351, 18.886], [10.129, 6.504, 16.335], [3.279, 8.587, 22.834], [1.752, 1.611, 16.574], [10.221, 5.071, 21.234], [3.188, 8.845, 19.005], [9.92, 8.67, 24.649], [5.881, 3.508, 21.856], [1.867, 1.592, 24.311], [3.048, 1.55, 22.648], [8.488, 9.094, 18.891], [5.046, 5.658, 21.739], [7.978, 6.931, 16.009], [4.096, 3.369, 22.8], [8.653, 1.407, 22.8], [3.835, 1.698, 19.496], [7.581, 8.043, 17.565], [6.777, 4.743, 23.545], [5.959, 10.416, 21.667], [4.684, 3.558, 19.953], [9.733, 7.02, 22.763], [7.179, 7.733, 24.576], [5.904, 6.607, 23.624], [2.291, 9.201, 17.107], [9.847, 10.162, 22.509], [1.471, 3.542, 22.511], [1.948, 8.638, 24.464], [6.829, 2.212, 22.966], [0.425, 6.076, 18.83], [0.593, 6.913, 24.224], [1.69, 6.802, 22.526], [2.221, 1.806, 20.859], [0.497, 6.868, 20.72], [2.377, 3.269, 18.766], [1.859, 5.017, 24.534], [0.962, 3.536, 20.45], [7.148, 0.524, 15.578], [7.657, 1.004, 20.891], [0.629, 10.414, 20.66], [7.043, 8.995, 20.39], [8.686, 5.23, 22.765], [10.17, 1.806, 20.99], [6.504, 1.629, 17.076], [3.798, 2.903, 15.285], [3.894, 5.24, 19.213], [2.99, 5.163, 22.825], [0.479, 3.375, 24.205], [7.645, 4.104, 20.856], [8.349, 8.53, 23.171], [9.862, 1.41, 24.492], [6.232, 7.118, 20.502], [2.104, 8.384, 20.635], [10.01, 8.653, 20.361], [7.346, 10.323, 23.168], [0.74, 0.043, 17.25], [9.883, 5.201, 24.545], [1.96, 0.114, 19.1], [5.363, 8.378, 22.387], [7.416, 6.889, 22.201], [4.394, 7.318, 19.63], [3.908, 6.753, 23.886], [4.274, 0.011, 23.072], [3.363, 5.567, 14.945], [8.149, 6.584, 19.749], [8.619, 1.874, 19.44], [4.46, 10.126, 19.872], [9.958, 3.52, 18.927], [0.654, 10.26, 24.098], [5.08, 2.563, 12.77], [1.81, 6.397, 12.308], [5.974, 5.569, 19.052], [9.148, 2.884, 15.08], [4.867, 4.841, 15.697], [10.452, 8.617, 17.687], [10.238, 4.94, 17.589], [7.541, 0.399, 18.3], [8.219, 8.596, 14.93], [2.985, 5.393, 13.208], [4.65, 1.521, 17.676], [9.768, 0.055, 15.909], [1.12, 4.294, 16.546], [5.69, 4.035, 10.698], [4.925, 1.613, 21.246], [4.763, 5.501, 12.718], [2.37, 5.198, 20.677], [1.658, 7.637, 15.207], [7.856, 3.675, 14.354], [2.518, 1.428, 12.924], [7.315, 2.984, 18.343], [2.514, 3.189, 16.81], [7.639, 4.935, 19.11], [1.231, 7.463, 16.821], [4.008, 1.689, 13.89], [7.528, 3.225, 12.556]]}, "structure_after_r2SCAN": {"cell_angstrom": [10.5, 10.5, 30.0], "elements": "O O Si Si Si O O O Si O O Si O O Si O Si O Si Si O O O O O Si O Si O O O O Si O Si Si O O Si O O O O Si O O O O O O Si O O Si O O O O O O Si O Si O Si Si O O O Si Si O O O O O O O Hf O O Hf O Hf O Hf Hf O Hf O Hf Hf O O Hf O O O Hf O O O O O O Hf O O Hf O O Hf O O Hf O Hf O Hf O Hf Hf Hf O Hf O Hf O O O Hf O O O O O O O O O Hf O O Hf O O O O Ti O Ti O O Ti O O O O O O O O Mo O O Ti Ti Mo Ti O", "tags": "11100011100110011011101000011110000000100010011110101111001111101011100022111121112122111221121122212221122111211111211112212211121212112211111211111111111111111111111111", "positions_angstrom": [[4.946, 10.012, 11.185], [8.615, 0.366, 13.474], [0.741, 6.816, 11.161], [5.177, 0.056, 7.09], [10.236, 8.836, 7.476], [8.065, 0.122, 8.789], [6.372, 3.374, 15.428], [2.09, 10.458, 10.592], [8.386, 10.211, 14.976], [1.141, 4.42, 7.869], [4.697, 5.555, 5.909], [1.505, 2.525, 12.23], [8.218, 5.358, 14.389], [2.021, 5.082, 5.504], [1.091, 3.98, 6.303], [0.848, 8.388, 11.106], [4.491, 9.42, 12.621], [6.965, 6.523, 7.052], [9.003, 9.907, 9.916], [4.861, 5.002, 9.698], [1.107, 6.24, 9.696], [5.476, 10.496, 8.653], [8.029, 6.703, 9.438], [4.266, 1.364, 6.691], [8.49, 2.088, 7.06], [3.159, 6.142, 6.035], [2.283, 10.496, 5.719], [5.258, 0.651, 10.104], [2.093, 3.877, 12.843], [1.604, 2.482, 10.595], [5.046, 6.499, 10.36], [9.384, 10.019, 6.68], [2.674, 8.983, 6.233], [4.204, 9.258, 6.81], [2.622, 1.268, 6.703], [8.585, 3.684, 6.716], [8.774, 4.814, 7.897], [2.877, 6.382, 7.622], [2.434, 1.312, 9.828], [6.706, 0.15, 6.483], [2.934, 7.616, 5.351], [1.292, 8.655, 7.064], [9.495, 0.549, 10.937], [8.154, 0.487, 7.211], [1.854, 2.555, 6.124], [8.298, 8.774, 10.86], [3.257, 4.736, 9.563], [5.276, 8.024, 12.728], [6.479, 1.554, 10.698], [9.471, 7.399, 7.283], [6.192, 2.848, 11.632], [7.084, 4.106, 6.125], [7.169, 6.54, 11.905], [9.851, 0.691, 12.516], [0.558, 10.173, 12.866], [2.93, 9.022, 12.612], [10.009, 3.853, 5.87], [5.543, 4.683, 8.273], [4.699, 10.476, 13.84], [9.694, 6.478, 11.484], [8.318, 7.146, 10.951], [4.042, 4.483, 17.278], [1.637, 9.554, 11.841], [2.164, 1.002, 8.263], [5.56, 6.66, 11.916], [2.068, 5.464, 8.685], [10.481, 2.198, 12.667], [4.003, 1.674, 9.985], [2.558, 6.795, 17.814], [8.352, 6.4, 7.915], [6.032, 5.204, 6.799], [10.206, 9.215, 9.056], [9.227, 3.282, 22.964], [1.722, 10.142, 22.345], [8.311, 5.152, 17.332], [6.029, 6.105, 15.789], [9.82, 0.303, 18.848], [10.057, 6.478, 16.288], [3.164, 8.543, 22.794], [1.685, 1.562, 16.552], [10.118, 5.022, 21.19], [3.093, 8.794, 18.959], [9.806, 8.626, 24.608], [5.767, 3.464, 21.821], [1.752, 1.547, 24.27], [2.933, 1.506, 22.607], [8.376, 9.078, 18.864], [4.934, 5.62, 21.704], [7.943, 6.923, 15.967], [3.981, 3.324, 22.76], [8.539, 1.363, 22.759], [3.737, 1.663, 19.459], [7.519, 7.993, 17.538], [6.663, 4.698, 23.504], [5.848, 10.379, 21.635], [4.57, 3.521, 19.915], [9.618, 6.976, 22.723], [7.065, 7.689, 24.535], [5.789, 6.562, 23.583], [2.212, 9.155, 17.062], [9.732, 10.117, 22.469], [1.357, 3.498, 22.47], [1.833, 8.594, 24.424], [6.716, 2.158, 22.908], [0.325, 6.026, 18.791], [0.478, 6.869, 24.184], [1.576, 6.758, 22.485], [2.119, 1.772, 20.812], [0.38, 6.82, 20.678], [2.285, 3.225, 18.72], [1.745, 4.973, 24.493], [0.859, 3.488, 20.409], [7.081, 0.524, 15.521], [7.564, 0.946, 20.84], [0.517, 10.364, 20.62], [6.921, 8.953, 20.346], [8.572, 5.186, 22.725], [10.068, 1.771, 20.937], [6.412, 1.609, 17.026], [3.747, 2.888, 15.255], [3.79, 5.214, 19.18], [2.876, 5.119, 22.784], [0.364, 3.331, 24.164], [7.533, 4.037, 20.792], [8.235, 8.485, 23.13], [9.748, 1.366, 24.452], [6.116, 7.082, 20.477], [1.983, 8.336, 20.579], [9.883, 8.611, 20.325], [7.232, 10.279, 23.128], [0.661, -0.006, 17.232], [9.768, 5.156, 24.505], [1.852, 0.058, 19.072], [5.249, 8.334, 22.346], [7.3, 6.854, 22.164], [4.277, 7.278, 19.618], [3.794, 6.709, 23.845], [4.16, -0.034, 23.032], [3.296, 5.554, 14.95], [8.051, 6.536, 19.747], [8.511, 1.842, 19.396], [4.348, 10.084, 19.831], [9.874, 3.475, 18.873], [0.54, 10.216, 24.058], [5.064, 2.557, 12.753], [1.787, 6.401, 12.305], [5.868, 5.539, 19.032], [9.094, 2.865, 15.067], [4.814, 4.822, 15.685], [10.387, 8.563, 17.648], [10.158, 4.891, 17.549], [7.434, 0.371, 18.249], [8.162, 8.594, 14.903], [2.967, 5.405, 13.205], [4.565, 1.496, 17.639], [9.69, 0.045, 15.89], [1.056, 4.261, 16.504], [5.681, 4.031, 10.692], [4.817, 1.566, 21.208], [4.756, 5.499, 12.735], [2.264, 5.151, 20.639], [1.582, 7.622, 15.156], [7.819, 3.674, 14.327], [2.512, 1.416, 12.896], [7.243, 2.954, 18.263], [2.437, 3.141, 16.778], [7.54, 4.911, 19.073], [1.162, 7.415, 16.766], [3.993, 1.679, 13.878], [7.521, 3.232, 12.523]]}, "run_times": ["melt and quench of 2 cells with the learned potential PET-MAD, 64 runs (170 atoms): 2,052 to 5,872 s each on 4 vCPUs (AMD EPYC, Intel Xeon).", "r²SCAN relaxation, 127 runs (170 atoms): 117 to 719 s each on 16 vCPUs (AMD EPYC, Intel Xeon).", "HSE06 single point, 4 runs (170 atoms): 478 to 1,026 s each on 16 vCPUs (AMD EPYC, Intel Xeon)."]}